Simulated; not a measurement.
{"formula": "Cu2ZnSnS4", "space_group": "I-4", "property": "the gap in a hybrid made for molecules, with unscreened exchange at long range", "method": {"name": "a long-range corrected hybrid, starting from the crystal as relaxed in r²SCAN", "program": "dft", "settings": {"hybrid": "LC-wPBE"}, "run_in": "LC-ωPBE", "as_run": ["The DFT code calculated the crystal as relaxed in r²SCAN, with no atom moved, in LC-ωPBE, which has no exact exchange at short range and 100% at long range, on PBE."], "in_general": "CAM-B3LYP (Yanai et al., 2004) and LC-ωPBE (Vydrov and Scuseria, 2006) lack a crystal's screening. Spin–orbit coupling and zero-point motion are left out. Allowing for those, in our tests CAM-B3LYP's gaps were 1 to 3 eV too wide in semiconductors and main-group oxides, and LC-ωPBE's 4 to 5, reaching 5 and 7 with partly filled d shells. CAM-B3LYP was within about 1 eV in alkali halides and alkaline-earth fluorides. The DFT code gives the levels and the moments. Our own scripts find the band edges, taking levels between the k-mesh's points from a like hybrid of shorter range."}, "notes": ["The DFT code calculated the crystal as relaxed in r²SCAN, with no atom moved, in LC-ωPBE, which has no exact exchange at short range and 100% at long range, on PBE."], "structure": {"cell": {"a": 5.414, "c": 10.823}, "sites": [["Cu", "2a", 0, 0, 0], ["Cu", "2c", 0, 0.5, 0.25], ["Zn", "2b", 0, 0, 0.5], ["Sn", "2d", 0, 0.5, 0.75], ["S", "8g", 0.2422, 0.2642, 0.3791]], "relaxed_in": "r²SCAN", "starting_structure": "a measured one from the Crystallography Open Database"}, "values": {"band_gap_by_LC-ωPBE_in_eV": 6.05}, "notes_on_the_results": {"notes": ["Band gap (LC-ωPBE): 6.05 eV, direct, at Γ. r²SCAN's own gap is 0.48 eV, and direct."]}, "run_times": {"this_calculation": ["LC-ωPBE single point (8 atoms, 5×5×5 k-mesh): 71 s on 16 vCPUs (Intel Xeon).", "The DFT code, double-range-separated hybrid single point with band energies (8 atoms, 5×5×5 k-mesh, bands at 1 k-point): 92 s on 16 vCPUs (Intel Xeon).", "Together these used 43 vCPU-minutes."]}}